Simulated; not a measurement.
{"formula": "Ag2CdSnSeS3", "space_group": "Cm", "property": "point defect", "of": {"defect": "Se vacancy"}, "method": {"name": "DD-RSH-CAM supercell at one k-point, with the atoms held where r²SCAN+rVV10 left them after a search in PBEsol, and corrected for its size", "program": "VASP 6.6.1, with our DFT code for the band gap and the permittivities, and pydefect 0.10.1 for the correction", "known_error": "Seven anion vacancies' levels were 0.2 eV from measured ones on average."}, "notes": ["Those differ slightly, which adds to the error of any difference between the runs, and can by itself fail a check.", "Charges from +2 to 0 were calculated, in a supercell of 48 atoms whose images lie 10.9 Å apart. There, at one mean-value k-point, away from Γ, VASP relaxed seven defect structures with PBEsol, and then, with r²SCAN+rVV10, the best at each charge that the defect held. A relaxation stops, often at its first step in the second functional, once it is predicted to gain under 4 meV more in the first or 8 meV in the second, and that gain is counted. One that runs out of steps may have up to 50 meV left. The size correction (after Kumagai and Oba) uses a static permittivity of 9.0 to 10.1 by axis, from our DFT code's perturbation theory with r²SCAN. That functional gives this crystal a direct gap of only 0.52 eV, so the permittivity is a rough one, from a coarse k-mesh that avoids the points of high symmetry.", "VASP then ran DD-RSH-CAM on three of the defect's structures and on the perfect cell, with the atoms held. Those are the states that were stable in r²SCAN or might become so, and the hybrid hasn't tested any other charge. The valence-band top is the perfect cell's highest level, moved by r²SCAN's step from its k-point to the true top, and the gap of 1.5 eV is DD-RSH-CAM's by our DFT code. These values leave out spin–orbit coupling, which hardly changes the ground state's gap. DD-RSH-CAM's share of exact exchange falls from 100% at short range to 14% at long range, which is the inverse of the crystal's electronic permittivity, and is half way between at 0.4 Å.", "The remaining notes are on the crystal's structure and ground state.", "r²SCAN+rVV10 puts Cu's and Ag's filled d levels too high, so such a compound's gap is typically 0.6 to 1.1 eV too narrow, and can close."], "caution": "Some of these results are doubtful; see the notes after them.", "values": {}, "structure": {"cell": {"a": 8.214, "b": 8.092, "c": 7.252, "beta": 124.16}, "sites": [["Ag", "4b", 0, 0.2295, 0], ["Cd", "2a", 0.4849, 0, 0.481], ["Sn", "2a", 0.9853, 0, 0.4856], ["Se", "2a", 0.3576, 0, 0.7452], ["S", "2a", 0.8603, 0, 0.7182], ["S", "4b", 0.3681, 0.261, 0.2417]], "relaxed_in": "r²SCAN+rVV10", "starting_structure": "a calculated one from the Open Quantum Materials Database"}, "ground_state": {"method": "r²SCAN+rVV10", "program": "our DFT code", "energy_above_hull_meV_per_atom": 23, "magnetic_order": "none"}, "notes_on_the_results": {"notes": ["Its levels in DD-RSH-CAM aren't settled, since at a charge of +1 a carrier has a wide orbital, which in so small a cell gains up to 0.2 eV too much by exchange with itself.", "Counting from the valence-band top, the study from r²SCAN+rVV10's energies, in HSE06's gap of 1.1 eV, has no level in the gap.", "These further numbers aren't settled. By DD-RSH-CAM's own states, at +2, +1 and 0, (+1/0) lies 0.40 eV above the valence-band top. The energy of so spread a hole depends on the cell. At its one k-point, the perfect crystal's highest filled level lies 0.15 eV below the valence-band top, and the hole gains up to 0.23 eV by exchange with itself."]}, "run_times": {"this_property": ["Our DFT code, r²SCAN DFPT permittivity and Born charges with their ground state (8 atoms, 180 k-points, further k-points of its own for the field's response): 99 s on 16 vCPUs (AMD EPYC).", "Our DFT code, RPA@r²SCAN dielectric matrix at one q-point with its ground state (8 atoms, 4 k-points, 832 empty bands, 150 eV screening cutoff): 18 s on 16 vCPUs (AMD EPYC).", "Our DFT code, DD-RSH-CAM single point (8 atoms, 75 k-points): 53 s on 16 vCPUs (AMD EPYC).", "Our DFT code, DD-RSH-CAM's screened stand-in single point with band energies (8 atoms, 75 k-points, bands at 1 k-point): 1.8 min on 16 vCPUs (AMD EPYC).", "Our DFT code, r²SCAN single point, 2 runs (8 atoms): 11 s (60 k-points) and 22 s (180 k-points) on 4 vCPUs (AMD EPYC).", "Our DFT code, r²SCAN single point with band energies (8 atoms, 128 k-points, bands at 172 k-points): 14 s on 16 vCPUs (AMD EPYC).", "Our DFT code, r²SCAN single point with band energies, 2 runs (8 atoms): 13 s (100 k-points, bands at 4 k-points) and 18 s (128 k-points, bands at 5 k-points) on 4 vCPUs (AMD EPYC).", "Our DFT code, HSE06 single point with band energies (8 atoms, 75 k-points, bands at 1 k-point): 82 s on 16 vCPUs (AMD EPYC).", "Our DFT code, r²SCAN DFPT permittivity and Born charges with their ground state (8 atoms, 45 k-points): 95 s on 16 vCPUs (AMD EPYC).", "Our DFT code, r²SCAN DFPT Γ-point phonons with their ground state (8 atoms, 45 k-points): 7.3 min on 16 vCPUs (AMD EPYC).", "pydefect, finite-size charge corrections, 8 runs: 2 to 3 s each on 4 vCPUs, summing to 18 s.", "Its runs, timed or not, include those on the perfect crystal, and the semilocal search for the defect's structures."]}}